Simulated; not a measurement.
{"formula": "HfTe2", "space_group": "R-3m", "property": "Bader charges", "method": {"name": "r²SCAN+rVV10, with Bader's analysis of the density", "program": "our DFT code", "known_error": "In our tests on over 100 crystals, our DFT code's and VASP's mean charges of an element differed by 0.01 e in the median, and by about 0.3 e at most, in perchlorates, where our DFT code's match a calculation with all the electrons."}, "notes": ["A Bader charge is not an oxidation state: in a salt it's usually smaller, and in an alloy it also counts how the atoms share the space.", "Our own script averages the atoms' charges, and gives any maximum of the density on a bond between two like atoms of a non-metal or metalloid to those atoms.", "Electrons between the atoms, as in an electride, count as an atom's unless the density has a maximum there.", "The values leave out spin–orbit coupling."], "values": {"mean_charges_e": {"Hf": 1.82, "Te": -0.91}, "mean_basin_volumes_Å3": {"Hf": 14.8, "Te": 40.2}}, "structure": {"cell": {"a": 3.976, "c": 20.884}, "sites": [["Hf", "3a", 0, 0, 0], ["Te", "6c", 0, 0, 0.2497]], "relaxed_in": "r²SCAN+rVV10", "starting_structure": "a calculated one from the Alexandria database"}, "ground_state": {"method": "r²SCAN+rVV10", "program": "our DFT code", "energy_above_hull_meV_per_atom": 12, "magnetic_order": "none"}, "notes_on_the_results": {"notes": ["The remaining notes are on the crystal's structure and ground state.", "The crystal's relaxation began in space group C2/m with 3 atoms in the primitive cell, and ended within 0.03 Å of the higher symmetry of space group R-3m.", "The crystal lies 12 meV per atom above another structure of this formula, one from the Materials Project in space group P-3m1.", "Spin–orbit coupling takes the ground state's density of states at the Fermi level from 0.15 to 0.20 per eV per atom."]}, "run_times": {"this_property": ["Our DFT code, r²SCAN+rVV10 single point with Bader charges (3 atoms, 2,312 k-points): 20 s on 16 vCPUs (AMD EPYC)."]}}